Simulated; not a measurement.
{"formula": "Ac2CuMnO6", "space_group": "C2/m", "property": "band gap", "method": {"name": "HSE06, without phonons or spin–orbit coupling", "program": "dft", "known_error": "In our tests on 44 magnetic insulators of 3d metals, HSE06 missed the measured gap, mostly an edge of absorption, by 0.7 eV on average, and was usually too wide."}, "notes": ["Whether the gap is direct is judged in the zone of the magnetic cell, which is twice as large as the crystal's primitive cell and folds its bands.", "HSE06 can hold up moments and open a false gap in a compound that is really a metal, as many with one d electron or a mixed valence are.", "HSE06 with spin–orbit coupling isn't set up here for magnets.", "Spin–orbit coupling, which is left out, may change this gap.", "The remaining notes are on the crystal's structure and ground state.", "r²SCAN+U can choose the wrong magnetic order, or give one to a crystal that really has none."], "caution": "The crystal's structure or ground state is in some doubt; see the notes after the results.", "structure": {"cell": {"a": 9.563, "b": 5.6, "c": 5.637, "beta": 126.01}, "sites": [["Cu", "2a", 0, 0, 0], ["Mn", "2d", 0, 0.5, 0.5], ["Ac", "4i", 0.25, 0, 0.7505], ["O", "4i", 0.253, 0, 0.2186], ["O", "8j", 0.0168, 0.2583, 0.276]], "relaxed_in": "r²SCAN+U (U = 1.7 eV on Mn)", "starting_structure": "a calculated one from the Alexandria database"}, "values": {"band_gap_eV": 1.12, "gap_type": "indirect", "least_direct_gap_eV": 2.34, "band_gap_with_spin_orbit_eV": null, "sizes_of_the_largest_moments_within_atomic_spheres_μB": {"Mn": 2.71, "Cu": 0.79}}, "ground_state": {"method": "r²SCAN+U", "program": "dft", "energy_above_hull_meV_per_atom": 0, "band_gap_eV": 0.0, "band_gap_with_spin_orbit_eV": 0.0, "magnetic_order": "antiferromagnetic"}, "notes_on_the_results": {"notes": ["The structure was relaxed as a metal's, since r²SCAN+U leaves it no gap.", "The remaining notes are on the crystal's structure and ground state.", "The crystal comes out as a metal with its U, which suits insulators: a U favours moments, and an order of charges or orbitals that would open a gap can be missed."]}, "run_times": {"this_property": ["HSE06 single point with band energies, 2 runs (20 atoms, 32 k-points, bands at 5 k-points, spin-polarised): 63 to 71 s each on 32 vCPUs (Intel Xeon)."]}}